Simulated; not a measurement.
{"formula": "MgHg3Te4", "space_group": "P-43m", "property": "point defect", "of": {"defect": "La on Hg's site"}, "method": {"name": "r²SCAN+rVV10 supercell at one k-point, searched from several starting structures in PBEsol, corrected for its size, and set against HSE06's band edges", "program": "VASP 6.6.1, with our DFT code for the band edges and the permittivity, and pydefect 0.10.1 for the correction", "known_error": "Twenty donors' levels were 0.15 eV from measured ones on average, but the seven deeper than 0.1 eV were 0.4 off and the worst 1.4; formation energies were 0.5 eV off for Schottky and Frenkel pairs, nearly all in halides, and a like calculation of neutral oxygen vacancies was 0.8 eV off."}, "notes": ["Charges from +1 to −1 were calculated, in a supercell of 48 atoms whose images lie 11.3 Å apart. There, at one mean-value k-point, away from Γ, VASP relaxed eleven defect structures with PBEsol, and then, with r²SCAN+rVV10, the best at each charge that the defect held. A relaxation stops, often at its first step in the second functional, once it is predicted to gain under 4 meV more in the first or 8 meV in the second, and that gain is counted. One that runs out of steps may have up to 50 meV left. The size correction (after Kumagai and Oba) uses a static permittivity of 16.8, from our DFT code's perturbation theory with r²SCAN. That functional gives this crystal a direct gap of only 0.40 eV, so the permittivity is a rough one, from a coarse k-mesh that avoids the points of high symmetry.", "Where La has a partly filled d or f shell, its levels are less sure, since r²SCAN misplaces such a shell.", "The remaining notes are on the crystal's structure and ground state.", "The ground state's two gaps alone don't show whether spin–orbit coupling has inverted the bands.", "With spin–orbit coupling a gap in r²SCAN+rVV10 is usually too narrow, unless the bands are inverted, so it needn't be nearer the real one than the gap without."], "caution": "Some of these results are doubtful; see the notes after them.", "structure": {"cell": {"a": 6.504}, "sites": [["Mg", "1a", 0, 0, 0], ["Hg", "3c", 0, 0.5, 0.5], ["Te", "4e", 0.2473, 0.2473, 0.2473]], "relaxed_in": "r²SCAN+rVV10", "starting_structure": "a calculated one, made by putting other elements into a structure from the Materials Project or the Crystallography Open Database and relaxing it with the learned potential PET-OMat"}, "values": {"host_band_gap_eV": 0.77, "stable_charges": [1, 0], "transition_levels": [{"charges": "+1/0", "above_valence_band_eV": 0.76, "below_conduction_band_eV": 0.0, "kind": "shallow donor"}], "formation_energy_with_fermi_level_at_valence_band_top_eV": {"+1": 0.79, "0": 1.55}, "formation_energy_with_fermi_level_in_mid_gap_eV": 1.17, "growth_for_these_energies": {"favours_the_defect": "most", "chemical_potentials_from_elements_at_0_K_eV": {"La": -4.28, "Hg": 0.0}, "in_equilibrium_with": ["the phases into which the crystal would decompose, in its place", "elemental Hg", "solid HgTe from the Materials Project", "solid LaTe₂ from the Materials Project"]}}, "ground_state": {"method": "r²SCAN+rVV10", "program": "our DFT code", "energy_above_hull_meV_per_atom": 13, "magnetic_order": "none"}, "notes_on_the_results": {"notes": ["Aligned by the mean electrostatic potential, HSE06's valence-band top lies 0.21 eV below r²SCAN+rVV10's, and its conduction-band bottom 0.19 eV above r²SCAN+rVV10's, whose gap is 0.36 eV with the supercell's settings. These values leave out spin–orbit coupling, which narrows the ground state's gap by 0.24 eV. Unless it is said below, a deep level stays put while those edges move, so its depth changes by that edge's shift.", "The level (+1/0) is shallow: no deeper state of its electron was found by a search that began in PBEsol, and a hydrogen-like model with a calculated band mass of 0.07 free-electron masses binds it by under 0.01 eV.", "At a charge of +1, it has 6 Te at 3.10 to 3.46 Å, 2 Hg at 3.39 Å and 1 Mg at 3.48 Å, where Hg had 4 Te at 2.83 Å (of which 1 Te is now 4.62 Å away), and lies 2.3 Å off the site.", "These energies put the crystal 13 meV per atom above its competing phases of other formulas, which is within the functional's error, so it is taken as level with them, which narrows the chemical potentials' range or fixes them.", "With the Fermi level at the valence-band top, the formation energy is 3.26 eV at a charge of −1. By these runs that charge is never stable, and in a larger cell the defect may not keep it.", "At a charge of +1 it has moved so far that it is really an interstitial beside a vacancy. Only the nearest neighbours are listed, so longer bonds may be left out.", "Another form of this crystal is 1 meV per atom lower, so this one may be unstable to a distortion that this supercell can't hold.", "The remaining notes are on the crystal's structure and ground state.", "In r²SCAN+rVV10, a gap as narrow as this crystal's is often half the real one, or less."]}, "run_times": {"this_property": ["Our DFT code, r²SCAN single point, 2 runs (8 atoms): 5 s (32 k-points) and 10 s (128 k-points) on 4 vCPUs (Intel Xeon 6975P-C).", "Our DFT code, r²SCAN single point with band energies, 3 runs (8 atoms, 5×5×5 k-mesh): from 7 s (bands at 4 k-points) to 26 s (bands at 36 k-points) on 4 vCPUs, summing to 45 s.", "Our DFT code, HSE06 single point with band energies (8 atoms, 54 k-points, bands at 1 k-point): 41 s on 16 vCPUs (AMD EPYC).", "Our DFT code, r²SCAN DFPT permittivity and Born charges with their ground state (8 atoms, 32 k-points): 5.0 min on 4 vCPUs (Intel Xeon 6975P-C).", "Our DFT code, r²SCAN DFPT Γ-point phonons with their ground state (8 atoms, 32 k-points): 13 min on 4 vCPUs (Intel Xeon 6975P-C).", "pydefect, finite-size charge corrections, 11 runs: 2 to 4 s each on 4 vCPUs (AMD EPYC), summing to 31 s.", "Its runs, timed or not, include those on the perfect crystal, and any on an element, but not those behind its hull of competing phases."]}}